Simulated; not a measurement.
{"material": "amorphous Co₄₅Fe₃₅Al₁₀B₁₀", "nominal_atomic_percent": {"Al": 10.0, "B": 10.0, "Co": 45.0, "Fe": 35.0}, "how_its_cells_were_made": "The learned potential PET-OMat-S 1.0 cooled 4 melts of about 100 atoms (starting temperature 2600 to 2900 K) at 72 to 80 K/ps, with its pressure corrected to DFT's, to 45% of their starting temperature, and then to 300 K in a few ps. VASP, in r²SCAN at one k-point, with collinear spin from a ferromagnetic start, then relaxed each glass's atoms and volume at 0 K. So fast a quench leaves more disorder than a real glass has, and the composition may really crystallise or unmix.", "cell": "Number 4 of 4. One cell's values scatter about the glass's.", "atoms_in_the_cell": {"Al": 10, "B": 10, "Co": 46, "Fe": 36}, "structure": {"method": "A learned potential's quench, relaxed in r²SCAN by VASP.", "cubic_cell_side_angstrom": 10.414, "positions_angstrom": {"Al": [[5.9, 0.07, 1.4], [8.9, 6.04, 5.06], [1.75, 3.22, 8.66], [3.75, 4.91, 1.09], [4.69, 0.47, 3.64], [4.41, 4.65, 5.92], [2.37, 2.19, 5.03], [3.37, 0.98, 0.35], [0.78, 3.44, 2.66], [9.74, 9.96, 3.22]], "B": [[2.0, 0.12, 6.14], [9.45, 1.22, 6.74], [9.79, 8.43, 7.54], [2.54, 8.11, 3.44], [4.31, 9.06, 6.86], [5.76, 5.86, 1.82], [4.97, 1.78, 8.04], [9.56, 6.62, 8.06], [7.92, 0.56, 2.09], [3.37, 4.37, 7.81]], "Co": [[7.05, 2.26, 1.29], [4.11, 3.24, 9.45], [2.25, 3.07, 0.68], [8.74, 1.15, 0.09], [6.01, 4.01, 2.67], [7.85, 3.48, 9.61], [9.79, 5.66, 2.58], [1.03, 1.49, 7.12], [3.67, 2.61, 6.96], [2.73, 1.79, 2.7], [8.67, 7.67, 2.98], [4.67, 2.77, 4.38], [3.93, 0.31, 5.83], [0.68, 5.09, 4.48], [6.05, 7.89, 2.21], [1.02, 5.12, 0.54], [1.18, 8.81, 2.03], [5.51, 10.3, 7.9], [5.99, 4.4, 0.19], [7.17, 9.87, 9.59], [8.14, 2.73, 6.1], [3.56, 8.04, 8.51], [3.61, 9.39, 1.89], [0.38, 7.12, 6.38], [5.14, 5.85, 3.98], [2.03, 4.29, 6.21], [6.7, 7.44, 4.67], [8.7, 8.62, 5.1], [10.1, 9.56, 0.21], [10.27, 3.0, 0.32], [7.04, 9.62, 3.44], [9.25, 1.9, 2.54], [7.41, 5.75, 3.12], [4.44, 8.53, 4.21], [6.7, 4.12, 5.01], [10.3, 3.5, 6.13], [10.24, 7.28, 0.91], [7.17, 5.91, 8.94], [3.91, 6.94, 2.39], [4.61, 7.2, 6.23], [3.1, 4.3, 3.41], [0.49, 5.12, 7.94], [8.14, 7.32, 6.95], [7.58, 1.48, 8.02], [1.66, 6.27, 2.5], [2.68, 5.48, 9.39]], "Fe": [[5.22, 6.96, 0.06], [6.13, 9.51, 5.64], [1.02, 1.14, 9.64], [2.54, 6.34, 7.18], [2.66, 7.27, 0.46], [6.48, 5.87, 6.5], [1.32, 9.3, 7.88], [0.49, 7.75, 4.11], [7.93, 9.67, 7.24], [3.17, 0.44, 8.18], [2.06, 10.16, 3.94], [8.47, 4.05, 1.54], [2.75, 6.34, 4.69], [4.67, 9.34, 10.07], [8.57, 7.97, 9.37], [8.88, 3.72, 4.0], [5.94, 1.65, 9.78], [6.85, 1.93, 3.58], [5.94, 1.7, 6.06], [4.82, 5.72, 8.41], [0.83, 7.26, 9.14], [7.69, 6.53, 0.84], [0.0, 1.61, 4.63], [0.03, 9.86, 5.9], [2.06, 9.42, 10.21], [4.71, 2.53, 1.63], [9.42, 5.36, 9.84], [0.92, 0.83, 1.63], [9.7, 10.41, 8.5], [9.67, 2.67, 8.41], [8.2, 0.61, 5.11], [6.1, 3.66, 7.88], [8.02, 9.02, 1.2], [8.56, 4.76, 7.39], [6.06, 8.0, 8.09], [2.48, 8.55, 5.78]]}}, "density": {"method": "The volume that VASP's r²SCAN gave after the learned potential's quench.", "known_error": "Against 31 measured amorphous metals it was 3% high on average, and its root-mean-square error in a change was 9%.", "g_per_cm3": 7.5}}